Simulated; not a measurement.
{"formula": "LaYV2O8", "space_group": "I-4m2", "property": "band gap under pressure", "method": {"name": "r²SCAN, from cells of slightly less and more volume with the shape and atoms relaxed, at 0 K", "program": "dft", "known_error": "In our tests of r²SCAN on nine mostly stiff crystals without moments, the gap's dE/d ln V was on average 1.0 eV from the measured one and its dE/dP 7 meV per GPa, though a soft crystal's error per GPa can be many times that."}, "notes": ["The remaining notes are on the crystal's structure and ground state.", "In our tests on thirteen oxides of pentavalent V, the gap in r²SCAN was from 13% narrower than the measured one to 30% wider, and more often wider."], "caution": "Some of these results are doubtful; see the notes after them.", "structure": {"cell": {"a": 7.304, "c": 6.412}, "sites": [["La", "2a", 0, 0, 0], ["Y", "2c", 0, 0.5, 0.25], ["V", "2b", 0, 0, 0.5], ["V", "2d", 0, 0.5, 0.75], ["O", "8i", 0.1848, 0, 0.6645], ["O", "8i", 0.3242, 0, 0.0747]], "relaxed_in": "r²SCAN", "starting_structure": "a guess, made by putting other elements into another crystal's structure, and relaxing or resizing it with learned potentials"}, "values": {"gap_slope_with_pressure_meV_per_GPa": null, "gap_slope_with_log_volume_eV": null, "least_direct_gap_slope_with_log_volume_eV": -0.87, "hydrostatic_bulk_modulus_GPa": 122}, "ground_state": {"method": "r²SCAN", "program": "dft", "energy_above_hull_meV_per_atom": 18, "band_gap_eV": 3.39, "magnetic_order": "none"}, "notes_on_the_results": {"notes": ["With 2% less and more volume (steps of 0.02 in ln V), and the shape and atoms relaxed, the pressure changes by +2.58 and −2.31 GPa, which is a bulk modulus of 122 GPa. Each 1% of volume changes a by 0.41% and c by 0.18%.", "The r²SCAN gap changes by −5 meV when squeezed and by −15 meV when stretched. Those make no single slope, as the top of the valence bands moves to another k-point when stretched. The squeezed side alone gives a dE/d ln V of 0.25 eV and the stretched side −0.75, and neither counts as a result.", "The least direct gap changes by +18 meV when squeezed and by −17 meV when stretched, so its dE/d ln V is −0.87 eV and its dE/dP is 7.1 meV per GPa.", "A slope of under 1 eV in the volume is within the method's error, so even its sign is unsure."]}, "run_times": {"this_property": ["r²SCAN relaxation in a fixed cell, 5 runs (12 atoms, 6×6×6 k-mesh): from 9 s (1 step) to 15 s (4 steps) on 16 vCPUs (AMD EPYC), summing to 60 s.", "r²SCAN single point with band energies, 3 runs (12 atoms, bands at 38 k-points): from 13 s (4×4×4 k-mesh) to 13 s (45 k-points) on 4 vCPUs (AMD EPYC), summing to 39 s.", "Together these used 19 vCPU-minutes."]}}